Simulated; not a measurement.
{"formula": "La7P5S", "space_group": "Cmcm", "property": "relaxed structure and formation energy", "method": {"name": "r²SCAN+rVV10", "program": "dft"}, "notes": ["A learned potential took the relaxation's first steps, and DFT finished it. No distortion of lower symmetry was looked for, except any that an order of spins or orbitals brings, so the crystal may be unstable against one.", "The states at the Fermi level are averaged over about 0.1 eV.", "A label such as La1 counts that element's sites, in the structure's order.", "The formation energy is relative to double hcp La, black P (measured enthalpies usually start from red P or else from white P, which lies higher) and orthorhombic S₈.", "Our list of phases has no other structure of this formula, so none was compared."], "structure": {"cell": {"a": 4.218, "b": 14.02, "c": 24.752}, "sites": [["La", "4c", 0, 0.4526, 0.25], ["La", "8f", 0, 0.0857, 0.6056], ["La", "8f", 0, 0.182, 0.1782], ["La", "8f", 0, 0.3617, 0.536], ["P", "4a", 0, 0, 0], ["P", "8f", 0, 0.274, 0.076], ["P", "8f", 0, 0.4518, 0.6473], ["S", "4c", 0, 0.8005, 0.25]], "relaxed_in": "r²SCAN+rVV10", "before_relaxation": {"source": "a calculated one from the Alexandria database", "space_group": "Cmcm", "cell": {"a": 4.22, "b": 14.032, "c": 24.807}, "sites": [["La", "4c", 0, 0.4516, 0.25], ["La", "8f", 0, 0.0859, 0.6052], ["La", "8f", 0, 0.1817, 0.1775], ["La", "8f", 0, 0.362, 0.536], ["P", "4a", 0, 0, 0], ["P", "8f", 0, 0.2739, 0.0756], ["P", "8f", 0, 0.4523, 0.6474], ["S", "4c", 0, 0.8002, 0.25]]}}, "values": {"formation_energy_eV_per_atom": -1.741, "energy_above_hull_meV_per_atom": 78, "cohesive_energy_eV_per_atom": 5.62, "band_gap_eV": 0.0, "states_at_fermi_level_per_eV_per_atom": 0.43, "unenhanced_sommerfeld_coefficient_mJ_per_K2_per_mol_of_atoms": 1.01, "density_g_per_cm3": 5.26, "volume_Å3_per_atom": 28.15, "magnetic_order": "antiferromagnetic", "kind_of_order_is_decided_in_this_method": true, "net_moment_μB_per_formula_unit": 0.0, "dimensions_of_bonding": 3, "is_polar": false, "nearest_neighbours_Å": {"La–P": 2.84, "La–S": 3.0}, "neighbours": {"La1": "2 P at 2.87 Å and 2 S at 3.00 Å [LaP₂S₂ tetrahedron, angles 89 to 124°]", "La2": "5 P (1 at 2.88, 2 at 2.98 and 2 at 3.01 Å) and 1 S at 3.91 Å [LaP₅S octahedron, uneven bonds, angles 87 to 93°]", "La3": "3 P (1 at 2.84 and 2 at 2.92 Å), 2 S at 3.22 Å and 1 La at 3.55 Å", "La4": "6 P (2 at 3.00, 2 at 3.01 and 2 at 3.03 Å) [LaP₆ octahedron]", "P1, P2 and P3": "6 La at 2.84 to 3.03 Å", "S": "8 La (2 at 3.00, 4 at 3.22 and 2 at 3.91 Å)"}, "lowest_mixture_of_other_formulas": [{"formula": "La6P5S", "space_group": "C2/m", "share_of_atoms": 0.923, "formation_energy_eV_per_atom": -1.971, "structure_is_from": "Alexandria"}, {"formula": "La", "share_of_atoms": 0.077}], "energy_above_that_mixture_meV_per_atom": 78}, "notes_on_the_results": {"notes": ["The hull is built from a list of measured and predicted phases of these elements, in the same method. Most of those were relaxed by a learned potential and then loosely by DFT, which in a few left the potential's cell as it was. Unlike the crystal, the competing phases and elements weren't searched for opposed orders of spins that no one atom holds, which could lower some of them.", "Through its 2 to 6 P and 0 to 2 S, each La shares edges with 6 to 12 La, and corners with 6 to 12 La (La–S/P–La 89 to 180°).", "Each spin is spread over several atoms or lies between them. The spin density's absolute value adds up to 1.07 μB per formula unit, and the moments within atomic spheres, without their signs, to 0.26. The state that counts as parallel spins has a net moment of 0.90 μB per formula unit. DFT often gives a metal weak moments that the real one lacks, so this one's may not be real."], "on_the_method": {"known_error": "On compounds with a large volume per atom in our tests, it missed measured formation enthalpies by 0.06 eV per atom and volumes by 1.7% on average. Its competing phases and elements may have used any of our builds. Put on one zero, their energies agreed within 0.13 meV per atom in nine of ten, but about one magnetic run in fifty ended in another state."}}, "run_times": {"relaxation_and_ground_state": ["The learned potential PET-MAD, first guess at the structure, which DFT may not use (26 atoms): 13 s on 4 vCPUs (AMD EPYC).", "r²SCAN+rVV10 single point, 10 runs: from 14 s (26 atoms, 20 k-points, spin-polarised) to 4.2 min (52 atoms, 48 k-points, spin-polarised, light settings) on 16 vCPUs, summing to 9.3 min.", "r²SCAN+rVV10 relaxation, 2 runs (26 atoms, 54 k-points, 6 steps): 27 s and 81 s (spin-polarised) on 16 vCPUs.", "r²SCAN+rVV10 single point, 15 runs (spin-polarised, light settings): from 88 s (52 atoms, 20 k-points) to 18 min (26 atoms, 40 k-points) on 4 vCPUs (Intel Xeon), summing to 62 min.", "r²SCAN+rVV10 single point, 14 runs (52 atoms, spin-polarised): from 40 s (20 k-points, light settings) to 6.2 min (80 k-points) on 16 vCPUs (Intel Xeon), summing to 34 min.", "r²SCAN+rVV10 single point with band energies (52 atoms, 80 k-points, bands at 54 k-points, spin-polarised): 14 min on 16 vCPUs (Intel Xeon).", "Together these used 20 vCPU-hours."]}}